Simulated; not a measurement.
{"formula": "Zn2Ti3O8", "space_group": "C2/m", "property": "Seebeck coefficient against doping and temperature", "of": {"carriers": "electrons"}, "method": {"name": "Boltzmann equation at a constant relaxation time, on HSE06's bands with spin–orbit coupling, as our own script fitted them to its levels and r²SCAN's", "program": "The DFT code and BoltzTraP2 26.3.1", "known_error": "In our only tests with gaps over 1 eV in r²SCAN, on three oxides and TiCoSb, whose gaps reach 2.2 eV, it fell short of all 14 measured coefficients, typically by a third."}, "notes": ["BoltzTraP2 interpolated the bands from 255 k-points that symmetry leaves distinct, and misses further points near the edges by about 1 meV.", "Each mass is that of one parabolic band with as many electrons and the same conductivity or Seebeck coefficient.", "The values without an axis are for grains of all orientations side by side. In so low a symmetry the axes are the conductivity's principal ones, which are found anew at each doping and temperature.", "While one sign of carrier conducts, the coefficient depends on how the relaxation time changes with energy, and not on its length. The second set of values has scattering in proportion to the density of states, which in doped crystals missed measurements by more, nearly always falling short, and sometimes had the wrong sign.", "Doping only moves the Fermi level in the static crystal's bands, which is crude at 10²¹ per cm³. Phonon drag and polarons are left out, and whether the crystal can be so doped or so heated isn't calculated.", "The remaining notes are on the crystal's structure and ground state.", "The gap in r²SCAN is typically 20 to 30% too narrow, by our tests."], "caution": "Some of these results are doubtful; see the notes after them.", "structure": {"cell": {"a": 11.448, "b": 5.997, "c": 5.074, "beta": 124.07}, "sites": [["Zn", "4i", 0.3157, 0, 0.7854], ["Ti", "2a", 0, 0, 0], ["Ti", "4h", 0, 0.2661, 0.5], ["O", "4i", 0.1112, 0, 0.4728], ["O", "4i", 0.3898, 0, 0.5052], ["O", "8j", 0.1062, 0.2319, 0.9551]], "relaxed_in": "r²SCAN", "starting_structure": "a calculated one from the Materials Project"}, "values": {"net_doping_per_cm3": [1e+18, 1e+19, 1e+20, 1e+21], "seebeck_coefficient_microvolt_per_K": {"300 K": [-558, -362, -178, -60], "600 K": [-663, -465, -273, -116], "900 K": [-730, -532, -336, -163]}, "seebeck_coefficient_with_scattering_by_density_of_states_microvolt_per_K": {"300 K": [-497, -301, -124, -13], "600 K": [-590, -392, -200, -44], "900 K": [-648, -450, -254, -80]}, "seebeck_coefficient_by_axis_microvolt_per_K": {"best conducting": {"300 K": [-565, -368, -185, -70], "600 K": [-677, -479, -287, -131], "900 K": [-746, -548, -352, -176]}, "second": {"300 K": [-553, -356, -172, -49], "600 K": [-646, -448, -255, -88], "900 K": [-701, -502, -306, -126]}, "third": {"300 K": [-548, -351, -167, -38], "600 K": [-642, -444, -252, -98], "900 K": [-724, -526, -332, -178]}}, "conductivity_over_relaxation_time_1e18_per_ohm_m_s": {"300 K": [0.019, 0.19, 1.8, 14], "600 K": [0.016, 0.16, 1.6, 13], "900 K": [0.013, 0.13, 1.3, 11]}, "conductivity_over_relaxation_time_by_axis_1e18_per_ohm_m_s": {"best conducting": {"300 K": [0.029, 0.29, 2.8, 26], "600 K": [0.027, 0.27, 2.6, 24], "900 K": [0.024, 0.24, 2.4, 22]}, "second": {"300 K": [0.021, 0.21, 1.9, 14], "600 K": [0.016, 0.16, 1.6, 11], "900 K": [0.012, 0.12, 1.2, 9.0]}, "third": {"300 K": [0.0066, 0.065, 0.61, 3.8], "600 K": [0.005, 0.05, 0.47, 3.2], "900 K": [0.0038, 0.038, 0.37, 3.0]}}, "fermi_level_above_the_conduction_band_bottom_eV": {"300 K": [-0.1, -0.04, 0.03, 0.18], "600 K": [-0.27, -0.15, -0.02, 0.15], "900 K": [-0.46, -0.29, -0.1, 0.12]}, "conductivity_mass_in_electron_masses": {"300 K": [1.5, 1.5, 1.6, 2.0], "600 K": [1.8, 1.8, 1.8, 2.2], "900 K": [2.1, 2.1, 2.2, 2.5]}, "seebeck_mass_in_electron_masses": {"300 K": [1.7, 1.7, 1.7, 2.0], "600 K": [1.9, 1.9, 1.9, 2.2], "900 K": [2.1, 2.1, 2.1, 2.3]}, "highest_power_factor_over_relaxation_time_1e10_W_per_m_K2_s": {"300 K": 6.1, "600 K": 17, "900 K": 30}, "doping_at_that_power_factor_per_cm3": {"300 K": 3e+20, "600 K": 7e+20, "900 K": 1e+21}, "seebeck_coefficient_at_that_power_factor_microvolt_per_K": {"300 K": -120, "600 K": -132, "900 K": -163}, "gap_of_these_bands_eV": 3.93}, "ground_state": {"method": "r²SCAN", "program": "dft", "energy_above_hull_meV_per_atom": 47, "magnetic_order": "none"}, "notes_on_the_results": {"notes": ["The bands are r²SCAN's, corrected by a fit to HSE06's own levels at 43 k-points. Near the edges the fit misses a point that is left out of it by about 4 meV, on average.", "The bands have a gap of 3.93 eV, against a gap of 2.72 eV in r²SCAN with spin–orbit coupling.", "Within 0.3 eV of their bottom, the conduction bands have minima at Γ (one valley).", "The highest power factor is sought among the dopings of 10¹⁷ to 10²¹ per cm³ that give the coefficient the carriers' own sign, and leave the Fermi level within 0.5 eV of the gap. At 900 K it is still rising at one of those limits.", "The remaining notes are on the crystal's structure and ground state.", "The crystal's relaxation moved far from the starting structure.", "The crystal lies 47 meV per atom above another structure of this formula, one from the Materials Project in space group P4_332."]}, "run_times": {"this_property": ["r²SCAN+SOC single point with band energies, 5 runs (13 atoms, 64 k-points): from 9 s (bands at 4 k-points) to 33 s (bands at 105 k-points) on 16 vCPUs (AMD EPYC), summing to 97 s.", "Gaussian-process model of a hybrid's correction to the bands, 3 runs: 2 s each on 4 vCPUs (AMD EPYC), summing to 6 s.", "HSE06+SOC single point with band energies, 2 runs (13 atoms, 30 k-points, light settings): 49 s (bands at 18 k-points) and 54 s (bands at 13 k-points) on 16 vCPUs (AMD EPYC).", "BoltzTraP2, band interpolation and Boltzmann transport (13 atoms, 11 bands, 255 irreducible k-points): 6 s on 4 vCPUs (AMD EPYC).", "BoltzTraP2, band interpolation and search for valleys (13 atoms, 11 bands, 255 irreducible k-points): 3 s on 4 vCPUs (AMD EPYC).", "Together these used 54 vCPU-minutes."]}}